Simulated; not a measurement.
{"formula": "Ag2PtF6", "space_group": "R-3", "property": "electronic permittivity and Born charges", "method": {"name": "HSE06 perturbation theory, with the ions held, on the structure from r²SCAN+rVV10", "program": "dft", "known_error": "In our tests of HSE06 on 19 crystals without moments, the electronic permittivity was typically 2% from the measured one, and at worst 35% too low."}, "notes": ["The indices and the reflectance, at normal incidence, hold well below the gap and above the vibrations, and the polarisability is by Clausius and Mossotti's relation. A single permittivity is a mean over directions, and the single index and the reflectance follow from the mean electronic permittivity. The principal indices are listed lowest first, and the birefringence is their spread.", "Tensors have x along a and y in the plane of a and b, and a Born tensor is that of the atom at its site's listed position, with a row for each direction of the field.", "The structure's stability wasn't tested in HSE06.", "The values leave out spin–orbit coupling.", "The remaining notes are on the crystal's structure and ground state.", "r²SCAN+rVV10 puts Cu's and Ag's filled d levels too high, so such a compound's gap is typically 1 to 2 eV too narrow, and can close."], "caution": "The crystal's structure or ground state is in some doubt; see the notes after the results.", "structure": {"cell": {"a": 6.052, "c": 11.534}, "sites": [["Ag", "6c", 0, 0, 0.2899], ["Pt", "3a", 0, 0, 0], ["F", "18f", 0.0412, 0.2926, 0.0879]], "relaxed_in": "r²SCAN+rVV10", "starting_structure": "a calculated one, made by putting other elements into a structure from the Materials Project or the Crystallography Open Database and relaxing it with the learned potential PET-OMat"}, "values": {"electronic_permittivity": 2.88, "refractive_index": 1.7, "principal_refractive_indices": [1.629, 1.731, 1.731], "birefringence": 0.101, "reflectance_below_the_gap": 0.067, "electronic_polarisability_Å3_per_formula_unit": 11.2, "electronic_permittivity_tensor": [[2.99, 0, 0], [0, 2.99, 0], [0, 0, 2.65]], "born_charges_e": [{"site": "Ag", "mean": 1.42, "tensor": [[1.54, 0.05, 0], [-0.05, 1.54, 0], [0, 0, 1.19]]}, {"site": "Pt", "mean": 3.0, "tensor": [[3.17, -0.1, 0], [0.1, 3.17, 0], [0, 0, 2.65]]}, {"site": "F", "mean": -0.97, "tensor": [[-0.82, 0.35, 0.17], [0.35, -1.26, -0.27], [0.19, -0.31, -0.84]]}]}, "ground_state": {"method": "r²SCAN+rVV10", "program": "dft", "energy_above_hull_meV_per_atom": 0, "magnetic_order": "none"}, "notes_on_the_results": {"notes": ["The remaining notes are on the crystal's structure and ground state.", "The crystal's relaxation moved far from the starting structure."]}, "run_times": {"this_property": ["HSE06 single point (9 atoms, 50 k-points): 10 s on 16 vCPUs (AMD EPYC).", "HSE06 DFPT permittivity and Born charges with their ground state (9 atoms, 50 k-points, further k-points of its own for the field's response): 32 s on 16 vCPUs (AMD EPYC).", "Together these used 11 vCPU-minutes."]}}